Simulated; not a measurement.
{"formula": "SrNiAuGa2", "space_group": "P4/nmm", "property": "relaxed structure and formation energy", "method": {"name": "r²SCAN", "program": "our DFT code", "known_error": "On alloys and other crystals with few anions or none in our tests, it missed measured formation enthalpies by 0.05 eV per atom and volumes by 1.5% on average. Its competing phases and elements may have used any of our builds. Put on one zero, their energies agreed within 0.13 meV per atom in nine of ten, but about one magnetic run in fifty ended in another state."}, "notes": ["A learned potential took the relaxation's first steps, and DFT finished it. No distortion of lower symmetry was looked for, except any that an order of spins or orbitals brings, so the crystal may be unstable against one.", "The values with spin–orbit coupling rest on a further run, with no atom moved. All the others leave it out. In our tests on six compounds, our DFT code and VASP differed by 0.01 eV per atom on average in the coupling's effect on the formation energy.", "The hull is built from a list of measured and predicted phases of these elements, in the same method. Most of those were relaxed by a learned potential and then loosely by DFT, which in a few left the potential's cell as it was.", "In our tests the cohesive energies of 22 transition metals missed by 0.4 eV per atom on average, and a compound carries its elements' errors in proportion.", "The states at the Fermi level are averaged over about 0.1 eV.", "A label such as Ga1 counts that element's sites, in the structure's order.", "Our list of phases has no other structure of this formula, so none was compared."], "structure": {"origin_choice": 2, "cell": {"a": 4.338, "c": 10.404}, "sites": [["Sr", "2c", 0.25, 0.25, 0.2347], ["Ni", "2a", 0.75, 0.25, 0], ["Au", "2c", 0.25, 0.25, 0.6447], ["Ga", "2b", 0.75, 0.25, 0.5], ["Ga", "2c", 0.25, 0.25, 0.9031]], "relaxed_in": "r²SCAN", "before_relaxation": {"source": "a calculated one from the Open Quantum Materials Database", "space_group": "P4/nmm", "origin_choice": 2, "cell": {"a": 4.405, "c": 10.376}, "sites": [["Sr", "2c", 0.25, 0.25, 0.2353], ["Ni", "2a", 0.75, 0.25, 0], ["Au", "2c", 0.25, 0.25, 0.6446], ["Ga", "2b", 0.75, 0.25, 0.5], ["Ga", "2c", 0.25, 0.25, 0.9031]]}}, "values": {"formation_energy_eV_per_atom": -0.528, "energy_above_hull_meV_per_atom": 68, "cohesive_energy_eV_per_atom": 3.64, "band_gap_eV": 0.0, "states_at_fermi_level_per_eV_per_atom": 0.46, "unenhanced_sommerfeld_coefficient_mJ_per_K2_per_mol_of_atoms": 1.09, "density_g_per_cm3": 8.19, "volume_Å3_per_atom": 19.58, "magnetic_order": "none", "formation_energy_with_spin_orbit_eV_per_atom": -0.54, "band_gap_with_spin_orbit_eV": 0.0, "states_at_fermi_level_with_spin_orbit_per_eV_per_atom": 0.48, "dimensions_of_bonding": 3, "is_polar": false, "nearest_neighbours_Å": {"Ni–Ga": 2.39, "Au–Ga": 2.64, "Sr–Ni": 3.27}, "neighbours": {"Sr": "4 Ni at 3.27 Å, 4 Au at 3.31 Å and 9 Ga (4 at 3.39, 1 at 3.45 and 4 at 3.51 Å)", "Ni": "4 Ga at 2.39 Å, 4 Ni at 3.07 Å and 4 Sr at 3.27 Å", "Au": "5 Ga (4 at 2.64 and 1 at 2.69 Å) and 4 Sr at 3.31 Å", "Ga1": "4 Au at 2.64 Å, 4 Ga at 3.07 Å and 4 Sr at 3.51 Å [distorted cuboctahedron]", "Ga2": "4 Ni at 2.39 Å, 1 Au at 2.69 Å and 5 Sr (4 at 3.39 and 1 at 3.45 Å)"}, "lowest_mixture_of_other_formulas": [{"formula": "SrAuGa", "space_group": "Imm2", "share_of_atoms": 0.6, "formation_energy_eV_per_atom": -0.726, "structure_is_from": "OQMD"}, {"formula": "NiGa", "space_group": "P6/mmm", "share_of_atoms": 0.4, "formation_energy_eV_per_atom": -0.402, "structure_is_by_analogy": true}], "energy_above_that_mixture_meV_per_atom": 68}, "notes_on_the_results": {"notes": ["The formation energy is relative to fcc Sr (ferromagnetic in r²SCAN, unlike the real metal; the moments lower that metal by about 8 meV per Sr atom), ferromagnetic fcc Ni, fcc Au and α-Ga.", "The NiGa in the mixture lies 41 meV per atom below a measured form, which is in space group Pm-3m (COD 1523760).", "No lower state came from starting with parallel or opposed spins."]}, "run_times": {"relaxation_and_ground_state": ["The learned potential PET-OMat, first guess at the structure, which DFT may not use (10 atoms): 7 s on 4 vCPUs (AMD EPYC).", "Our DFT code, r²SCAN single point, 9 runs (10 atoms): from 10 s (196 k-points, light settings) to 28 s (192 k-points, spin-polarised, light settings) on 4 vCPUs (AMD EPYC), summing to 2.5 min.", "Our DFT code, r²SCAN single point, 3 runs (20 atoms, spin-polarised, light settings): from 15 s (98 k-points) to 26 s (96 k-points) on 16 vCPUs (AMD EPYC), summing to 61 s.", "Our DFT code, r²SCAN relaxation (10 atoms, 196 k-points, 5 steps): 8 s on 16 vCPUs (AMD EPYC).", "Our DFT code, r²SCAN single point with band energies (10 atoms, 256 k-points, bands at 115 k-points): 13 s on 16 vCPUs (AMD EPYC).", "Our DFT code, r²SCAN single point with density of states (10 atoms, 147 k-points, 1,176-point k-mesh for the density of states): 9 s on 16 vCPUs (AMD EPYC).", "Our DFT code, r²SCAN+SOC single point with density of states (10 atoms, 147 k-points, 1,176-point k-mesh for the density of states): 38 s on 16 vCPUs (AMD EPYC).", "Together these used 45 vCPU-minutes."]}}